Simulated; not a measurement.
{"formula": "GdMnO3", "space_group": "Pnma", "property": "band gap", "method": {"name": "HSE06, without phonons or spin–orbit coupling", "program": "dft", "known_error": "In our tests on 44 magnetic insulators of 3d metals, HSE06 missed the measured gap, mostly an edge of absorption, by 0.7 eV on average, and was usually too wide."}, "notes": ["HSE06's band edges were sought on its k-mesh, at points where the ground state's bands lie at or near their edges, and where its own levels pointed to a narrower gap. So a place that symmetry doesn't fix is usually taken from those bands, and is only rough.", "HSE06 can hold up moments and open a false gap in a compound that is really a metal, as many with one d electron or a mixed valence are.", "HSE06 with spin–orbit coupling isn't set up here for magnets.", "Coordinates of k are in the reciprocal axes of the conventional cell.", "The remaining notes are on the crystal's structure and ground state.", "r²SCAN+U can choose the wrong magnetic order, or give one to a crystal that really has none."], "structure": {"cell": {"a": 5.855, "b": 7.462, "c": 5.339}, "sites": [["Gd", "4c", 0.079, 0.25, 0.4832], ["Mn", "4a", 0, 0, 0], ["O", "4c", 0.4665, 0.25, 0.6061], ["O", "8d", 0.176, 0.5513, 0.7061]], "relaxed_in": "r²SCAN+U (U = 1.7 eV on Mn)", "starting_structure": "a measured one from the Crystallography Open Database"}, "values": {"band_gap_eV": 1.83, "gap_type": "direct", "valence_top_at": "near k = (0, 0, 0.13)", "conduction_bottom_at": "near k = (0, 0, 0.13)", "least_direct_gap_eV": 1.83, "band_gap_with_spin_orbit_eV": null, "sizes_of_the_largest_moments_within_atomic_spheres_μB": {"Gd": 6.87, "Mn": 3.33}}, "measured": ["The measured optical gap is about 1.2 eV, taken as an indirect gap, at an unstated temperature, from a Tauc plot of absorption, on a sol-gel sample, taken here to be of the form with space group Pnma (Bukhari and Ahmad, Acta Physica Polonica A, 2016).", "A measured optical gap includes the effect of vibrations, which usually narrow it, by as much as 1 eV in the widest gaps. The exciton's binding lowers it too, and only some calculations include that. It can lie above a calculated one where the gap is indirect or forbidden, or where it is read from a Tauc plot, which depends on the kind of transition that is assumed."], "ground_state": {"method": "r²SCAN+U", "program": "dft", "energy_above_hull_meV_per_atom": 0, "band_gap_eV": 0.47, "magnetic_order": "ferrimagnetic"}, "notes_on_the_results": {"notes": ["Both edges belong to the minority spin.", "The conduction bands are as low at Γ, to within 0.01 eV."]}, "run_times": {"this_property": ["HSE06 single point with band energies (20 atoms, 36 k-points, bands at 7 k-points, spin-polarised): 75 s on 16 vCPUs (AMD EPYC)."]}}